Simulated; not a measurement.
{"material": "amorphous SiO₂/largely crystalline HfO₂ with an oxide layer of 75% Sm and 25% Al", "family": "dipole layers between amorphous silica and largely crystalline hafnia", "design": {"dopant": "Sm", "codopant": "Al", "share": 25}, "added_cations_1e14_per_cm2": {"Al": 1.81, "Sm": 5.44}, "method": "Learned potentials made this structure. NEP89 quenched the two films, and PET-MAD relaxed them, and then, with every mass set to 25 u, melted the middle of the stack at 5000 K, held it at 3200 K for 4.5 ps, cooled it to 1400 K in 9 ps and then to 100 K, and relaxed it. r²SCAN in our DFT code at 500 eV (PAW, Γ point, dipole correction) then relaxed it for up to 12 steps, towards 0.12 eV/Å. Atoms tagged 0 stayed where the potentials put them, and those tagged 2 moved as one body. The undoped stacks' and crystalline oxides' values were calculated beforehand in our DFT code, with the same PAW files. A threshold shift is the vacuum step of a blank, which is the same stack with a layer of HfO₂, less this stack's. The learned potential is poor for open 4f shells, so it melted Y in place of Sm, and only the DFT relaxation tells the two apart. There Sm is trivalent, with its 4f electrons held in the core, so their levels are left out of the gap.", "check_against_measurements": "This method missed its check: for six elements, differences between mean shifts were 0.32 V off, where 0.25 was allowed and predicting no change gives 0.44. That supports a large change's direction, and not its size. The other quantities are unchecked. Measured with Al alone, in other stacks: +40 mV for each 10¹⁴/cm² (Suarez-Segovia et al., IEEE Electron Device Letters), and +0.12 V for 0.56 nm of its oxide (Zheng et al., IEEE Transactions on Electron Devices, 2022). No measured shift was compared for Sm.", "limits": "There is no silicon channel, gate metal or fixed charge, and the layer was put at the interface by hand. The potentials have no explicit long-range electrostatics. PET-MAD's energies favour large dipoles more than r²SCAN's do, so it probably exaggerates differences between layers. The slab's free faces can set its gap. The melt's height is fixed by an assumed volume for each oxide, which the added thickness mostly repeats.", "note": "This is one small glass. Its step scatters from glass to glass by 0.6 to 1.2 V, depending on the layer, so only the mean of many is a prediction. A state's shares are as our DFT code divides it among the atoms, and another division would give other shares.", "caution": "Some of these results are doubtful; see the notes after them.", "zero_of_the_shifts": "The blank only adds HfO₂ to HfO₂, which should shift nothing, yet its vacuum step lies 0.26 ± 0.05 V from that of the stack with no layer, for an unknown cause. So the zero of these shifts is unsure by about that much, and those from the blank were mostly more negative than the measured ones.", "threshold_shift_of_all_cells_V": {"mean": -0.41, "standard_error": 0.08, "cells": 128, "mean_from_the_stack_with_no_layer": -0.145}, "r2SCAN": {"vacuum_step_hafnia_less_silica_eV": -2.084, "slab_gap_eV": 3.218, "highest_filled_state_shares": {"O": 0.95, "Si": 0.04, "Hf": 0.0, "Sm": 0.01, "Al": 0.0}, "lowest_empty_state_shares": {"O": 0.39, "Si": 0.0, "Hf": 0.61, "Sm": 0.0, "Al": 0.0}, "threshold_shift_V": 0.525, "largest_force_left_eV_per_angstrom": 0.121, "dopants": {"Al": {"effective_coordination_number": 3.81, "oxygen_bond_angstrom": 1.783, "share_of_its_oxygens_on_Si": 0.62, "share_of_its_oxygens_on_Hf": 0.25}, "Sm": {"effective_coordination_number": 5.85, "oxygen_bond_angstrom": 2.361, "share_of_its_oxygens_on_Si": 0.57, "share_of_its_oxygens_on_Hf": 0.46}}, "Si_O_Si_bridges": 39, "oxygens_on_one_Si": 18, "O_O_bonds": 0}, "structure_from_the_learned_potentials": {"cell_angstrom": [10.5, 10.5, 29.0], "elements": "O O Si O O O O Si Si O O Si O O O Si O O Si Si Si O O Si O O O Si O O Si Si O O O O O Si Si O O O Si Si O O Si O O Si O O O O O O O O O Si O Si Si O O O O Si Si O O Si O Hf O Hf O Hf Hf O O Hf Hf O O O O Hf O O O O O O O Hf O Hf O Hf O Hf O O Hf O O Hf O O O Hf O Hf O O O O O Hf O O O Hf O O O O Hf Hf O Hf Hf Hf O O O Hf O O O O O Hf O O O O Sm Al O O Al O O Sm O Sm O Sm O O Sm Sm", "tags": "01110100010100111001001000001100110001001010111011101010000110101111011111221112112122221122211211111212211122222222111112111212122112122221122211111111111111111111", "positions_angstrom": [[2.293, 9.936, 7.163], [6.683, 0.109, 10.65], [5.661, 9.292, 16.273], [2.549, 5.265, 10.916], [10.026, 10.475, 7.368], [0.058, 7.583, 14.394], [7.614, 9.796, 6.06], [3.198, 8.731, 6.569], [0.568, 2.601, 8.636], [1.651, 1.841, 12.245], [9.346, 1.275, 5.272], [4.129, 8.893, 10.53], [1.461, 1.271, 8.644], [9.196, 4.045, 5.403], [4.152, 1.454, 12.751], [6.459, 7.104, 9.51], [9.149, 10.21, 11.124], [6.15, 9.936, 8.215], [1.002, 10.329, 8.063], [7.084, 6.887, 12.352], [3.392, 6.002, 7.445], [3.493, 7.612, 7.722], [8.523, 6.238, 12.505], [0.441, 7.893, 5.769], [5.853, 1.203, 6.254], [0.282, 7.858, 7.41], [1.754, 5.787, 7.512], [6.083, 5.442, 6.711], [7.73, 8.205, 9.626], [4.274, 10.47, 9.929], [0.398, 6.431, 8.221], [9.341, 2.633, 6.192], [6.521, 6.276, 10.908], [3.588, 2.966, 10.547], [2.081, 8.043, 5.497], [0.166, 2.857, 7.094], [4.703, 9.292, 6.087], [2.934, 4.217, 9.705], [6.062, 10.117, 6.599], [10.09, 9.16, 5.187], [0.512, 4.708, 12.783], [6.029, 2.026, 8.714], [7.447, 2.679, 14.024], [9.2, 10.286, 5.963], [0.717, 9.476, 9.423], [1.53, 3.81, 9.087], [1.101, 8.234, 10.347], [9.614, 5.577, 7.625], [9.949, 9.814, 16.495], [3.135, 2.452, 12.028], [9.962, 2.465, 9.805], [6.267, 6.156, 8.154], [3.152, 3.933, 13.013], [4.55, 5.86, 6.244], [5.142, 8.006, 9.663], [10.116, 6.56, 5.257], [7.469, 5.895, 5.937], [5.995, 3.833, 6.714], [8.076, 2.392, 7.172], [5.731, 0.5, 9.359], [4.445, 8.859, 12.104], [9.087, 5.544, 6.048], [7.855, 9.366, 10.807], [3.85, 4.76, 8.415], [0.62, 8.277, 11.882], [8.578, 3.354, 13.069], [7.264, 8.587, 12.158], [2.017, 5.128, 12.455], [6.465, 2.39, 7.197], [4.123, 5.238, 15.47], [0.489, 6.822, 9.761], [1.2, 7.915, 13.35], [8.059, 2.354, 15.581], [7.272, 2.682, 17.468], [4.765, 0.541, 21.803], [8.257, 1.803, 23.382], [2.226, 9.042, 13.89], [1.57, 7.724, 19.749], [0.298, 0.26, 18.099], [6.503, 2.954, 23.811], [9.972, 4.47, 20.048], [5.282, 6.359, 19.834], [10.003, 4.389, 22.28], [8.75, 1.223, 17.926], [4.764, 5.791, 21.798], [10.01, 0.512, 23.756], [1.254, 0.546, 21.799], [4.759, 7.05, 23.379], [6.077, 6.739, 13.607], [9.003, 6.854, 17.542], [10.013, 8.204, 23.809], [8.26, 8.519, 21.996], [4.762, 8.518, 21.991], [6.668, 2.035, 19.402], [2.5, 7.259, 16.164], [4.758, 1.803, 23.382], [6.278, 4.549, 20.261], [3.222, 5.874, 17.321], [3.369, 2.359, 15.248], [3.024, 2.079, 17.196], [1.803, 0.651, 16.589], [1.255, 1.804, 23.381], [3.107, 4.169, 20.146], [1.254, 3.27, 21.989], [1.256, 7.054, 23.376], [3.785, 1.608, 19.146], [5.233, 2.736, 17.357], [8.776, 0.403, 15.318], [6.514, 0.513, 23.754], [4.757, 3.265, 21.987], [3.006, 5.761, 23.741], [10.01, 9.641, 22.283], [8.253, 5.796, 21.799], [3.006, 4.384, 22.277], [8.254, 3.27, 21.991], [1.249, 5.794, 21.796], [2.419, 3.963, 17.462], [4.936, 5.138, 18.278], [5.634, 7.665, 16.353], [8.027, 0.542, 19.763], [6.5, 9.825, 20.117], [3.007, 8.201, 23.807], [1.099, 2.114, 18.623], [4.942, 3.348, 19.357], [10.129, 7.386, 20.116], [6.508, 5.761, 23.755], [2.998, 9.424, 20.198], [6.507, 8.203, 23.813], [4.586, 10.352, 19.521], [6.513, 9.636, 22.285], [8.265, 0.546, 21.8], [1.275, 4.015, 19.278], [8.781, 6.172, 19.427], [6.506, 4.388, 22.282], [9.858, 10.268, 19.888], [10.005, 2.955, 23.809], [3.007, 0.512, 23.75], [8.259, 7.051, 23.383], [3.006, 2.953, 23.807], [3.547, 7.117, 19.111], [6.997, 7.119, 19.506], [1.259, 8.521, 21.985], [10.004, 5.762, 23.751], [3.01, 9.637, 22.282], [6.009, 3.368, 14.232], [1.151, 8.916, 18.281], [4.983, 9.961, 17.623], [7.141, 9.903, 15.968], [5.643, 10.383, 12.98], [4.299, 3.728, 14.594], [7.455, 1.086, 13.575], [7.732, 4.482, 17.813], [9.34, 5.025, 13.417], [8.853, 5.246, 15.065], [1.345, 5.999, 18.475], [9.881, 1.643, 11.781], [2.701, 8.215, 10.312], [4.111, 7.451, 14.439], [4.788, 9.638, 14.916], [0.299, 7.658, 16.522], [2.299, 6.584, 13.171], [10.266, 0.772, 14.055], [1.985, 0.653, 14.297], [7.397, 6.072, 16.234]]}, "structure_after_r2SCAN": {"cell_angstrom": [10.5, 10.5, 29.0], "elements": "O O Si O O O O Si Si O O Si O O O Si O O Si Si Si O O Si O O O Si O O Si Si O O O O O Si Si O O O Si Si O O Si O O Si O O O O O O O O O Si O Si Si O O O O Si Si O O Si O Hf O Hf O Hf Hf O O Hf Hf O O O O Hf O O O O O O O Hf O Hf O Hf O Hf O O Hf O O Hf O O O Hf O Hf O O O O O Hf O O O Hf O O O O Hf Hf O Hf Hf Hf O O O Hf O O O O O Hf O O O O Sm Al O O Al O O Sm O Sm O Sm O O Sm Sm", "tags": "01110100010100111001001000001100110001001010111011101010000110101111011111221112112122221122211211111212211122222222111112111212122112122221122211111111111111111111", "positions_angstrom": [[2.293, 9.936, 7.163], [6.833, 0.102, 10.56], [5.853, 9.546, 16.003], [2.717, 5.236, 10.834], [10.026, 10.475, 7.368], [0.248, 7.033, 14.226], [7.614, 9.796, 6.06], [3.198, 8.731, 6.569], [0.568, 2.601, 8.636], [1.952, 1.834, 12.126], [9.346, 1.275, 5.272], [4.245, 8.906, 10.591], [1.461, 1.271, 8.644], [9.196, 4.045, 5.403], [4.457, 1.446, 12.59], [6.532, 7.093, 9.49], [9.331, 10.163, 10.875], [6.15, 9.936, 8.215], [1.002, 10.329, 8.063], [7.432, 6.928, 12.262], [3.392, 6.002, 7.445], [3.493, 7.612, 7.722], [8.888, 6.31, 12.303], [0.441, 7.893, 5.769], [5.853, 1.203, 6.254], [0.282, 7.858, 7.41], [1.754, 5.787, 7.512], [6.083, 5.442, 6.711], [7.8, 8.19, 9.47], [4.36, 10.468, 9.98], [0.398, 6.431, 8.221], [9.341, 2.633, 6.192], [6.707, 6.298, 10.904], [3.774, 2.934, 10.398], [2.081, 8.043, 5.497], [0.166, 2.857, 7.094], [4.703, 9.292, 6.087], [2.995, 4.159, 9.65], [6.062, 10.117, 6.599], [10.09, 9.16, 5.187], [0.832, 4.635, 12.782], [6.029, 2.026, 8.714], [7.921, 2.823, 13.786], [9.2, 10.286, 5.963], [0.847, 9.432, 9.398], [1.557, 3.772, 9.122], [1.205, 8.209, 10.343], [9.614, 5.577, 7.625], [10.333, 9.791, 16.327], [3.42, 2.436, 11.895], [9.904, 2.506, 9.715], [6.267, 6.156, 8.154], [3.494, 3.92, 12.881], [4.55, 5.86, 6.244], [5.212, 7.977, 9.716], [10.116, 6.56, 5.257], [7.469, 5.895, 5.937], [5.995, 3.833, 6.714], [8.076, 2.392, 7.172], [5.782, 0.509, 9.355], [4.641, 8.922, 12.157], [9.087, 5.544, 6.048], [8.017, 9.362, 10.616], [3.85, 4.76, 8.415], [0.692, 8.231, 11.872], [8.972, 3.473, 12.755], [7.517, 8.61, 12.018], [2.301, 5.06, 12.383], [6.465, 2.39, 7.197], [4.714, 5.286, 15.245], [0.578, 6.807, 9.757], [1.329, 7.703, 13.256], [8.514, 2.413, 15.319], [7.925, 2.831, 17.221], [5.403, 0.715, 21.482], [8.895, 1.977, 23.061], [2.206, 8.857, 13.95], [2.092, 7.734, 19.501], [0.866, 0.272, 17.806], [7.141, 3.128, 23.49], [10.602, 4.545, 19.79], [5.84, 6.572, 19.539], [10.641, 4.563, 21.959], [9.288, 1.258, 17.567], [5.402, 5.965, 21.476], [10.648, 0.686, 23.435], [1.892, 0.72, 21.478], [5.397, 7.224, 23.058], [6.569, 6.836, 13.633], [9.291, 6.889, 17.216], [10.651, 8.378, 23.488], [8.898, 8.693, 21.675], [5.4, 8.692, 21.67], [7.263, 2.171, 19.147], [2.91, 7.166, 15.92], [5.396, 1.977, 23.061], [6.896, 4.768, 19.943], [3.774, 5.93, 17.098], [3.899, 2.406, 15.097], [3.617, 2.033, 16.996], [2.349, 0.638, 16.393], [1.893, 1.978, 23.06], [3.774, 4.42, 19.854], [1.892, 3.444, 21.668], [1.894, 7.228, 23.055], [4.391, 1.883, 18.979], [5.924, 2.93, 17.067], [9.176, 0.458, 15.154], [7.152, 0.687, 23.433], [5.395, 3.439, 21.666], [3.644, 5.935, 23.42], [10.648, 9.815, 21.962], [8.891, 5.97, 21.478], [3.644, 4.558, 21.956], [8.892, 3.444, 21.67], [1.887, 5.968, 21.475], [3.18, 3.966, 17.325], [5.657, 5.417, 17.893], [5.816, 7.947, 16.237], [8.637, 0.679, 19.458], [7.121, 9.973, 19.797], [3.645, 8.375, 23.486], [1.659, 2.172, 18.338], [5.574, 3.578, 18.986], [10.668, 7.386, 19.668], [7.146, 5.935, 23.434], [3.69, 9.623, 19.888], [7.145, 8.377, 23.492], [5.22, 10.638, 19.312], [7.151, 9.81, 21.964], [8.903, 0.72, 21.479], [1.903, 4.045, 19.058], [9.208, 6.17, 19.082], [7.144, 4.562, 21.96], [10.453, 10.366, 19.631], [10.643, 3.129, 23.488], [3.645, 0.686, 23.428], [8.897, 7.225, 23.062], [3.644, 3.127, 23.486], [4.048, 7.2, 18.856], [7.551, 7.33, 19.278], [1.897, 8.695, 21.664], [10.642, 5.936, 23.43], [3.648, 9.811, 21.961], [6.392, 3.304, 13.895], [1.744, 8.983, 18.056], [5.384, 10.441, 17.305], [7.301, 10.039, 15.37], [6.129, 10.485, 12.957], [4.762, 3.76, 14.374], [8.042, 1.22, 13.278], [8.41, 4.557, 17.756], [9.666, 5.122, 13.291], [8.793, 4.996, 14.807], [1.906, 5.989, 18.211], [10.078, 1.609, 11.703], [2.806, 8.229, 10.433], [4.38, 7.536, 14.179], [4.803, 9.84, 14.767], [0.701, 7.633, 16.357], [2.567, 6.547, 13.001], [10.67, 0.714, 13.966], [2.518, 0.546, 14.097], [7.45, 6.148, 15.963]]}, "notes_on_the_results": {"known_limit": "Where our DFT code holds a lanthanide's 4f shell in the core, it uses pslibrary's PAW files with an added f projector. That projector was set by agreement with VASP, so a repeat in VASP isn't wholly independent. "}, "run_times": ["melt and quench of 2 cells with the learned potential PET-MAD, 64 runs (164 atoms): 2,030 to 4,439 s each on 4 vCPUs (AMD EPYC, Intel Xeon).", "r²SCAN relaxation in our DFT code, 128 runs (164 atoms): 111 to 1,265 s each on 16 vCPUs (AMD EPYC, Intel Xeon).", "HSE06 single point in our DFT code, 4 runs (164 atoms): 467 to 897 s each on 16 vCPUs (AMD EPYC, Intel Xeon)."]}